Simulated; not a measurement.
{"formula": "Zn2GaAl", "space_group": "C2/m", "property": "relaxed structure and formation energy", "method": {"name": "r²SCAN", "program": "dft", "known_error": "On alloys and other crystals with few anions or none in our tests, it missed measured formation enthalpies by 0.05 eV per atom and volumes by 1.5% on average. Its competing phases and elements may have used any of our builds. Put on one zero, their energies agreed within 0.13 meV per atom in nine of ten, but about one magnetic run in fifty ended in another state."}, "notes": ["A learned potential took the relaxation's first steps, and DFT finished it. No distortion of lower symmetry was looked for, except any that an order of spins or orbitals brings, so the crystal may be unstable against one.", "The hull is built from a list of measured and predicted phases of these elements, in the same method. Most of those were relaxed by a learned potential and then loosely by DFT, which in a few left the potential's cell as it was.", "The states at the Fermi level are averaged over about 0.1 eV.", "The formation energy is relative to hcp Zn, α-Ga and fcc Al.", "Our list of phases has no other structure of this formula, so none was compared."], "values": {"formation_energy_eV_per_atom": 0.067, "energy_above_hull_meV_per_atom": 67, "cohesive_energy_eV_per_atom": 2.28, "band_gap_eV": 0.0, "states_at_fermi_level_per_eV_per_atom": 0.28, "unenhanced_sommerfeld_coefficient_mJ_per_K2_per_mol_of_atoms": 0.66, "density_g_per_cm3": 6.1, "volume_Å3_per_atom": 15.49, "magnetic_order": "none", "dimensions_of_bonding": 3, "is_polar": false, "nearest_neighbours_Å": {"Zn–Ga": 2.75, "Zn–Al": 2.76}, "neighbours": {"Zn": "3 Ga (1 at 2.75 and 2 at 2.81 Å), 3 Al at 2.76 Å and 6 Zn (2 at 2.76, 2 at 2.84 and 2 at 2.86 Å) [cuboctahedron]", "Ga": "6 Zn (2 at 2.75 and 4 at 2.81 Å), 4 Al at 2.80 Å and 2 Ga at 2.86 Å [cuboctahedron]", "Al": "6 Zn at 2.76 Å, 4 Ga at 2.80 Å and 2 Al at 2.86 Å [cuboctahedron]"}, "lowest_mixture_of_other_formulas": [{"formula": "Zn", "share_of_atoms": 0.5}, {"formula": "Al", "share_of_atoms": 0.25}, {"formula": "Ga", "share_of_atoms": 0.25}], "energy_above_that_mixture_meV_per_atom": 67}, "structure": {"cell": {"a": 9.128, "b": 2.855, "c": 4.823, "beta": 99.71}, "sites": [["Zn", "4i", 0.2476, 0, 0.7444], ["Ga", "2a", 0, 0, 0], ["Al", "2d", 0, 0.5, 0.5]], "relaxed_in": "r²SCAN", "before_relaxation": {"source": "a calculated one from the Alexandria database", "space_group": "C2/m", "cell": {"a": 9.544, "b": 2.788, "c": 4.948, "beta": 99.26}, "sites": [["Zn", "4i", 0.2462, 0, 0.745], ["Ga", "2a", 0, 0, 0], ["Al", "2d", 0, 0.5, 0.5]]}}, "notes_on_the_results": {"notes": ["No lower state came from starting with parallel or opposed spins."]}, "run_times": {"relaxation_and_ground_state": ["The learned potential PET-MAD, first guess at the structure, which DFT may not use (4 atoms): 15 s on 4 vCPUs (AMD EPYC).", "r²SCAN single point, 8 runs: from 8 s (4 atoms, 128 k-points, spin-polarised) to 16 s (8 atoms, 294 k-points, spin-polarised, light settings) on 4 vCPUs, summing to 78 s.", "r²SCAN single point, 3 runs (8 atoms, spin-polarised, light settings): from 7 s to 8 s (both of those: 320 k-points) on 16 vCPUs (AMD EPYC), summing to 23 s.", "r²SCAN relaxation, 2 runs (4 atoms): 13 s (648 k-points, 15 steps) and 24 s (3,456 k-points, 9 steps) on 16 vCPUs.", "r²SCAN single point with band energies (4 atoms, 768 k-points, bands at 914 k-points): 7 s on 16 vCPUs (AMD EPYC).", "Together these used 24 vCPU-minutes."]}}